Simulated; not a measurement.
{"formula": "GaGeO3", "space_group": "P-31m", "property": "band gap under pressure", "method": {"name": "r²SCAN, from cells of slightly less and more volume with the shape and atoms relaxed, at 0 K", "program": "dft", "known_error": "In our tests of r²SCAN on nine mostly stiff crystals without moments, the gap's dE/d ln V was on average 1.0 eV from the measured one and its dE/dP 7 meV per GPa, though a soft crystal's error per GPa can be many times that."}, "notes": ["The remaining notes are on the crystal's structure and ground state.", "The gap in r²SCAN is typically 20 to 30% too narrow, by our tests."], "values": {"gap_slope_with_pressure_meV_per_GPa": 80.1, "gap_slope_with_log_volume_eV": -10.7, "least_direct_gap_slope_with_log_volume_eV": -11.8, "hydrostatic_bulk_modulus_GPa": 133}, "structure": {"cell": {"a": 4.956, "c": 5.845}, "sites": [["Ga", "2c", "1/3", "2/3", 0], ["Ge", "2e", 0, 0, 0.2933], ["O", "6k", 0.3378, 0, 0.1868]], "relaxed_in": "r²SCAN", "starting_structure": "a calculated one from the Alexandria database"}, "ground_state": {"method": "r²SCAN", "program": "dft", "energy_above_hull_meV_per_atom": 44, "band_gap_eV": 3.0, "magnetic_order": "none"}, "notes_on_the_results": {"notes": ["With 2% less and more volume (steps of 0.02 in ln V), and the shape and atoms relaxed, the pressure changes by +2.79 and −2.53 GPa, which is a bulk modulus of 133 GPa. Each 1% of volume changes a by 0.25% and c by 0.50%.", "The r²SCAN gap changes by +209 meV when squeezed and by −217 meV when stretched, so dE/d ln V is −10.66 eV and dE/dP is 80.1 meV per GPa.", "The least direct gap changes by +233 meV when squeezed and by −241 meV when stretched, so its dE/d ln V is −11.85 eV and its dE/dP is 89.0 meV per GPa."]}, "run_times": {"this_property": ["r²SCAN relaxation in a fixed cell, 5 runs (10 atoms, 448 k-points): from 6 s (1 step) to 11 s (4 steps) on 16 vCPUs (AMD EPYC), summing to 40 s.", "r²SCAN single point with band energies, 3 runs (10 atoms, 81 k-points, bands at 41 k-points): 7 to 8 s each on 4 vCPUs (AMD EPYC), summing to 22 s.", "Together these used 12 vCPU-minutes."]}}